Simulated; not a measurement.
{"material": "Pt(001) on ZrO₂(100) (polar orthorhombic hafnia structure)", "family": "metal films on oxides and halides", "design": {"metal": "Pt(001)", "substrate": "o-ZrO2(100)"}, "interface": "Pt(001) on ZrO₂(100) (polar orthorhombic hafnia structure)", "metal_structure": "fcc", "model": "A clean film on a clean face, at 0 K. It is strained to a common cell with at least six of its atoms to a layer, and never to a smaller one or a multiple of that, even where the two lattices match, so it usually meets the face at many different sites. The work of adhesion is the work to part them, or twice the metal's surface energy if that is less. The contact angle follows from it by the Young–Dupré equation.", "method": "r²SCAN+rVV10 with PAW at 450 eV, in the DFT code. The learned potential PET-MAD searched for the face's reconstruction and the film's placing, and DFT relaxed the lowest that it found, with the ceramic's lower half held and the film's outer layers rigid. There is no dipole correction. Each material's crystal and surface energy, and an insulator's band edges, were calculated once beforehand, and aren't among this design's timed runs.", "check_against_measurements": {"summary": "The work of adhesion was compared with published wetting, mostly read at second hand (Harding 1970, Ogino 1973, Li 1992, Gladkikh 2015, and others). Nearly all is of liquid drops, whose works were divided by 0.78, the median ratio of the liquids' measured tensions to the calculated surface energies. On 46 pairs, changes were 0.73 J/m² off, against 0.84 for predicting none, but changes of substrate alone were no better than predicting none, and Fe, Co and Ni on silica came out about 1 J/m² too low. So the least change is supported only for a change of metal. A single contact angle, fitted to all pairs, does better, at 0.60. Pairs that reacted in the laboratory were left out, though some are allowed here, such as Ti on MgO. The angle was not scored, and the height and the barrier are unchecked. Three pairs that were found later, on Y₂O₃ and BaTiO₃, were missed by 0.4 to 0.6 J/m², and leave those figures nearly as they are. Only 16 of the listed crystals were compared, so the rest are unchecked, as are films of Sb, Bi and compounds.", "properties": {"work of adhesion": {"bar": "missed, with an error in a change of 0.73 J/m² where at most 0.45 was allowed, and 73% of signs right where 80% were needed", "least_change_taken_as_resolved": "0.8 J/m²"}}, "failed": {"a work of adhesion's change between two substrates": "an error in a change of 0.68 J/m², against a bar of 0.45 and 0.60 for predicting no change"}}, "work_of_adhesion_J_per_m2": 1.43, "work_to_part_J_per_m2": 1.43, "work_to_part_before_sides_relax_J_per_m2": 2.02, "work_to_part_by_PET_MAD_J_per_m2": 0.89, "given_back_as_sides_relax_J_per_m2": {"film": 0.21, "ceramic": 0.38}, "contact_angle_degrees": 115, "metal_surface_energy_J_per_m2": 2.5, "ceramic_surface_energy_mean_of_both_faces_J_per_m2": 1.82, "first_layer_above_highest_ceramic_atom_angstrom": 1.69, "first_layer_to_nearest_ceramic_atom": {"Pt–O": {"least_angstrom": 2.0, "mean_angstrom": 2.4, "film_atoms": 13, "film_atoms_near_the_least": 8, "near_means_within_angstrom": 0.35}, "Pt–Zr": {"least_angstrom": 2.76, "mean_angstrom": 3.08, "film_atoms": 13, "film_atoms_near_the_least": 9, "near_means_within_angstrom": 0.35}}, "in_the_top_angstrom_of_a_cell_of_the_bare_face": "2 O and 1 Zr", "area_angstrom2": 102.9, "film_principal_strains": [0.016, 0.0114], "angle_as_laid_between_film_shortest_in_plane_bond_and_face_shortest_repeat_degrees": 33.6, "k_mesh": [3, 3, 1], "electron_barrier_with_HSE06_edges_eV": 2.18, "ceramic_HSE06_gap_on_its_mesh_eV": 5.52, "barrier_range_over_the_middle_atoms_eV": 0.32, "barrier_definition": "The bulk's HSE06 conduction edge, lined up on the electrostatic potential at the slab's middle atoms, less the slab's r²SCAN+rVV10 Fermi level. The range is the span of those atoms' line-ups. That span is between single sites of a thin, relaxed slab, and isn't the mean's error. In 173 test designs the innermost atoms alone moved the mean by at most about 0.25 eV.", "bulk_HSE06_and_r2SCAN_edges_seconds_on_16_CPUs": 137, "crystals": ["ZrO₂ is indexed in Pca21, with a = 5.271 Å, b = 5.061 Å, c = 5.084 Å, as DFT relaxed it. It started from the Materials Project's entry mp-556605, which PET-MAD relaxed first."], "structure_relaxed_by_PET_MAD": {"cell_angstrom": [[10.123, 0.0, 0.0], [0.0, 10.169, 0.0], [0.0, 0.0, 28.653]], "elements": ["O", "O", "O", "O", "O", "O", "O", "O", "Zr", "Zr", "Zr", "Zr", "Zr", "Zr", "Zr", "Zr", "O", "O", "O", "O", "O", "O", "O", "O", "O", "O", "O", "O", "O", "O", "O", "O", "Zr", "Zr", "Zr", "Zr", "Zr", "Zr", "Zr", "Zr", "O", "O", "O", "O", "O", "O", "O", "O", "O", "O", "O", "O", "O", "O", "O", "O", "Zr", "Zr", "Zr", "Zr", "Zr", "Zr", "Zr", "Zr", "O", "O", "O", "O", "O", "O", "O", "O", "O", "O", "O", "O", "O", "O", "O", "O", "Zr", "Zr", "Zr", "Zr", "Zr", "Zr", "Zr", "Zr", "O", "O", "O", "O", "O", "O", "O", "O", "Pt", "Pt", "Pt", "Pt", "Pt", "Pt", "Pt", "Pt", "Pt", "Pt", "Pt", "Pt", "Pt", "Pt", "Pt", "Pt", "Pt", "Pt", "Pt", "Pt", "Pt", "Pt", "Pt", "Pt", "Pt", "Pt", "Pt", "Pt", "Pt", "Pt", "Pt", "Pt", "Pt", "Pt", "Pt", "Pt", "Pt", "Pt", "Pt", "Pt", "Pt", "Pt", "Pt", "Pt", "Pt", "Pt", "Pt", "Pt", "Pt", "Pt", "Pt", "Pt"], "positions_angstrom": [[5.091, 1.287, 5.5], [5.091, 6.371, 5.5], [0.03, 1.287, 5.5], [0.03, 6.371, 5.5], [2.5, 4.002, 5.714], [2.5, 9.087, 5.714], [7.562, 4.002, 5.714], [7.562, 9.087, 5.714], [1.214, 2.564, 6.45], [1.214, 7.648, 6.45], [6.276, 2.564, 6.45], [6.276, 7.648, 6.45], [3.838, 5.182, 6.616], [3.838, 0.098, 6.616], [8.9, 5.182, 6.616], [8.9, 0.098, 6.616], [2.753, 1.661, 7.29], [2.753, 6.746, 7.29], [7.814, 1.661, 7.29], [7.814, 6.746, 7.29], [0.113, 3.856, 7.591], [0.113, 8.94, 7.591], [5.174, 3.856, 7.591], [5.174, 8.94, 7.591], [0.116, 1.322, 8.09], [0.116, 6.406, 8.09], [5.177, 1.322, 8.09], [5.177, 6.406, 8.09], [2.794, 4.3, 8.458], [2.794, 9.384, 8.458], [7.855, 4.3, 8.458], [7.855, 9.384, 8.458], [3.843, 2.582, 9.055], [3.843, 7.666, 9.055], [8.905, 2.582, 9.055], [8.905, 7.666, 9.055], [1.164, 5.119, 9.337], [1.164, 0.035, 9.337], [6.225, 5.119, 9.337], [6.225, 0.035, 9.337], [2.177, 1.831, 9.902], [2.177, 6.916, 9.902], [7.238, 1.831, 9.902], [7.238, 6.916, 9.902], [4.868, 3.814, 10.425], [4.868, 8.898, 10.425], [9.93, 3.814, 10.425], [9.93, 8.898, 10.425], [4.868, 1.271, 10.615], [4.868, 6.356, 10.615], [9.93, 1.271, 10.615], [9.93, 6.356, 10.615], [2.189, 4.349, 11.146], [2.191, 9.446, 11.173], [7.252, 4.327, 11.106], [7.249, 9.423, 11.131], [1.188, 2.542, 11.674], [1.155, 7.641, 11.671], [6.243, 2.553, 11.683], [6.195, 7.66, 11.688], [3.873, 5.093, 11.976], [3.862, 0.054, 11.999], [8.924, 5.082, 11.951], [8.917, 0.022, 11.978], [2.854, 1.817, 12.607], [2.76, 6.84, 12.64], [7.892, 1.752, 12.565], [7.774, 6.76, 12.619], [0.17, 3.833, 12.953], [0.137, 8.918, 12.997], [5.19, 3.815, 12.964], [5.117, 8.911, 12.996], [0.138, 1.26, 13.398], [0.098, 6.368, 13.324], [5.222, 1.266, 13.469], [5.136, 6.362, 13.373], [2.91, 4.342, 13.843], [2.84, 9.447, 13.902], [7.849, 4.179, 13.687], [7.788, 9.304, 13.737], [3.892, 2.597, 14.425], [3.77, 7.689, 14.394], [8.94, 2.602, 14.322], [8.903, 7.718, 14.295], [1.247, 5.146, 14.526], [1.194, 0.052, 14.711], [6.327, 5.146, 14.502], [6.222, -0.065, 14.736], [2.131, 1.858, 15.186], [2.112, 6.854, 15.284], [7.612, 1.425, 15.269], [7.774, 6.374, 15.277], [5.317, 3.709, 15.47], [5.464, 8.282, 15.395], [0.07, 3.815, 15.44], [-0.114, 8.876, 15.55], [18.57, 1.798, 17.142], [12.603, 2.451, 17.126], [9.663, 4.299, 17.312], [16.189, 3.328, 17.327], [13.728, 4.95, 17.328], [11.43, 6.469, 17.182], [9.171, 8.154, 17.326], [17.492, 5.802, 17.195], [15.218, 7.318, 17.172], [13.087, 9.002, 17.354], [10.827, 0.378, 17.438], [17.005, 9.721, 17.472], [14.795, 0.975, 17.09], [8.814, -0.026, 19.297], [12.716, 0.738, 19.298], [10.247, 2.334, 19.175], [16.548, 1.558, 19.272], [14.163, 3.062, 19.231], [11.852, 4.576, 19.209], [9.611, 6.186, 19.196], [18.04, 3.909, 19.238], [15.765, 5.486, 19.203], [13.452, 6.962, 19.217], [11.157, 8.518, 19.268], [17.421, 7.747, 19.236], [15.032, 9.319, 19.268], [18.515, 1.919, 21.19], [12.286, 2.701, 21.19], [9.95, 4.265, 21.19], [16.179, 3.483, 21.19], [13.843, 5.048, 21.19], [11.507, 6.612, 21.19], [9.171, 8.176, 21.19], [17.737, 5.83, 21.19], [15.401, 7.394, 21.19], [13.065, 8.959, 21.19], [10.729, 0.354, 21.19], [16.958, 9.741, 21.19], [14.622, 1.137, 21.19], [8.782, -0.037, 23.153], [12.675, 0.745, 23.153], [10.339, 2.31, 23.153], [16.569, 1.528, 23.153], [14.233, 3.092, 23.153], [11.897, 4.656, 23.153], [9.561, 6.221, 23.153], [18.126, 3.874, 23.153], [15.79, 5.439, 23.153], [13.454, 7.003, 23.153], [11.118, 8.567, 23.153], [17.347, 7.785, 23.153], [15.011, 9.35, 23.153]]}, "structure_relaxed_by_DFT": {"cell_angstrom": [[10.123, 0.0, 0.0], [0.0, 10.169, 0.0], [0.0, 0.0, 28.653]], "elements": ["O", "O", "O", "O", "O", "O", "O", "O", "Zr", "Zr", "Zr", "Zr", "Zr", "Zr", "Zr", "Zr", "O", "O", "O", "O", "O", "O", "O", "O", "O", "O", "O", "O", "O", "O", "O", "O", "Zr", "Zr", "Zr", "Zr", "Zr", "Zr", "Zr", "Zr", "O", "O", "O", "O", "O", "O", "O", "O", "O", "O", "O", "O", "O", "O", "O", "O", "Zr", "Zr", "Zr", "Zr", "Zr", "Zr", "Zr", "Zr", "O", "O", "O", "O", "O", "O", "O", "O", "O", "O", "O", "O", "O", "O", "O", "O", "Zr", "Zr", "Zr", "Zr", "Zr", "Zr", "Zr", "Zr", "O", "O", "O", "O", "O", "O", "O", "O", "Pt", "Pt", "Pt", "Pt", "Pt", "Pt", "Pt", "Pt", "Pt", "Pt", "Pt", "Pt", "Pt", "Pt", "Pt", "Pt", "Pt", "Pt", "Pt", "Pt", "Pt", "Pt", "Pt", "Pt", "Pt", "Pt", "Pt", "Pt", "Pt", "Pt", "Pt", "Pt", "Pt", "Pt", "Pt", "Pt", "Pt", "Pt", "Pt", "Pt", "Pt", "Pt", "Pt", "Pt", "Pt", "Pt", "Pt", "Pt", "Pt", "Pt", "Pt", "Pt"], "positions_angstrom": [[5.091, 1.287, 5.5], [5.091, 6.371, 5.5], [0.03, 1.287, 5.5], [0.03, 6.371, 5.5], [2.5, 4.002, 5.714], [2.5, 9.087, 5.714], [7.562, 4.002, 5.714], [7.562, 9.087, 5.714], [1.214, 2.564, 6.45], [1.214, 7.648, 6.45], [6.276, 2.564, 6.45], [6.276, 7.648, 6.45], [3.838, 5.182, 6.616], [3.838, 0.098, 6.616], [8.9, 5.182, 6.616], [8.9, 0.098, 6.616], [2.753, 1.661, 7.29], [2.753, 6.746, 7.29], [7.814, 1.661, 7.29], [7.814, 6.746, 7.29], [0.113, 3.856, 7.591], [0.113, 8.94, 7.591], [5.174, 3.856, 7.591], [5.174, 8.94, 7.591], [0.116, 1.322, 8.09], [0.116, 6.406, 8.09], [5.177, 1.322, 8.09], [5.177, 6.406, 8.09], [2.794, 4.3, 8.458], [2.794, 9.384, 8.458], [7.855, 4.3, 8.458], [7.855, 9.384, 8.458], [3.843, 2.582, 9.055], [3.843, 7.666, 9.055], [8.905, 2.582, 9.055], [8.905, 7.666, 9.055], [1.164, 5.119, 9.337], [1.164, 0.035, 9.337], [6.225, 5.119, 9.337], [6.225, 0.035, 9.337], [2.177, 1.831, 9.902], [2.177, 6.916, 9.902], [7.238, 1.831, 9.902], [7.238, 6.916, 9.902], [4.868, 3.814, 10.425], [4.868, 8.898, 10.425], [9.93, 3.814, 10.425], [9.93, 8.898, 10.425], [4.868, 1.271, 10.615], [4.868, 6.356, 10.615], [9.93, 1.271, 10.615], [9.93, 6.356, 10.615], [2.186, 4.36, 11.132], [2.188, 9.45, 11.152], [7.249, 4.341, 11.094], [7.247, 9.429, 11.114], [1.175, 2.548, 11.684], [1.146, 7.645, 11.686], [6.243, 2.557, 11.699], [6.194, 7.666, 11.703], [3.865, 5.102, 11.984], [3.854, 0.061, 11.994], [8.911, 5.099, 11.967], [8.91, 0.028, 11.992], [2.857, 1.834, 12.578], [2.755, 6.853, 12.632], [7.907, 1.774, 12.54], [7.774, 6.778, 12.62], [0.175, 3.86, 12.935], [0.152, 8.937, 12.99], [5.204, 3.839, 12.95], [5.136, 8.94, 12.978], [0.14, 1.278, 13.371], [0.081, 6.388, 13.326], [5.232, 1.29, 13.43], [5.127, 6.386, 13.362], [2.927, 4.36, 13.837], [2.872, 9.474, 13.873], [7.849, 4.184, 13.692], [7.81, 9.322, 13.729], [3.903, 2.602, 14.416], [3.786, 7.724, 14.407], [8.959, 2.621, 14.33], [8.92, 7.751, 14.345], [1.263, 5.168, 14.502], [1.224, 0.073, 14.673], [6.321, 5.175, 14.491], [6.22, -0.045, 14.71], [2.127, 1.89, 15.118], [2.075, 6.902, 15.215], [7.588, 1.467, 15.214], [7.756, 6.387, 15.254], [5.237, 3.813, 15.472], [5.505, 8.289, 15.351], [0.097, 3.832, 15.412], [-0.096, 8.95, 15.532], [18.587, 1.799, 17.113], [12.592, 2.476, 17.088], [9.722, 4.295, 17.295], [16.208, 3.288, 17.284], [13.689, 4.962, 17.297], [11.411, 6.479, 17.139], [9.114, 8.106, 17.269], [17.53, 5.717, 17.175], [15.219, 7.249, 17.102], [13.094, 8.98, 17.289], [10.844, 0.385, 17.37], [17.013, 9.715, 17.416], [14.789, 0.973, 16.996], [8.827, -0.036, 19.213], [12.738, 0.743, 19.217], [10.318, 2.325, 19.126], [16.565, 1.529, 19.211], [14.199, 3.046, 19.163], [11.848, 4.587, 19.157], [9.57, 6.194, 19.158], [18.06, 3.879, 19.181], [15.725, 5.454, 19.143], [13.409, 6.97, 19.161], [11.122, 8.52, 19.178], [17.347, 7.718, 19.165], [15.02, 9.306, 19.177], [18.507, 1.911, 21.08], [12.278, 2.694, 21.08], [9.942, 4.258, 21.08], [16.171, 3.476, 21.08], [13.835, 5.04, 21.08], [11.499, 6.604, 21.08], [9.163, 8.169, 21.08], [17.729, 5.822, 21.08], [15.393, 7.387, 21.08], [13.057, 8.951, 21.08], [10.721, 0.347, 21.08], [16.95, 9.733, 21.08], [14.614, 1.129, 21.08], [8.774, -0.044, 23.043], [12.667, 0.738, 23.043], [10.331, 2.302, 23.043], [16.561, 1.52, 23.043], [14.225, 3.084, 23.043], [11.889, 4.649, 23.043], [9.553, 6.213, 23.043], [18.118, 3.867, 23.043], [15.782, 5.431, 23.043], [13.446, 6.996, 23.043], [11.11, 8.56, 23.043], [17.339, 7.778, 23.043], [15.003, 9.342, 23.043]]}, "run_times": ["search of a film's placings with PET-MAD (148 atoms): 205 s on 16 vCPUs (AMD EPYC).", "r²SCAN+rVV10 relaxation of a slab, 5 runs (52 to 148 atoms): 48 to 507 s each on 16 vCPUs (AMD EPYC, Intel Xeon).", "r²SCAN+rVV10 levels of a slab (148 atoms): 148 s on 16 vCPUs (AMD EPYC)."]}